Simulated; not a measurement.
{"formula": "Sb5O7I", "space_group": "P2_1/c", "property": "relaxed structure and ground state", "method": {"name": "BLYP", "program": "dft", "in_general": "The crystal is relaxed with density functional theory in a plane-wave PAW code, using BLYP, a GGA functional, with spin. DFT starts from a learned potential's guess (PET-MAD or PET-OMat) where that lies near the starting structure, and from the starting structure too where the guess goes far. A few collinear magnetic orders are tried wherever a moment survives, and the relaxation keeps the starting symmetry unless such an order lowers it. All this is at 0 K, for perfectly ordered crystals, without zero-point energy, spin–orbit coupling, a Hubbard U or long-range dispersion forces.", "caveats": ["Spin–orbit coupling, which is left out, may narrow this gap. In our tests on 207 iodides, pooled over methods from PBE and r²SCAN to hybrids and G₀W₀, it took 0.2 eV off the gap in the median, and up to 0.5."]}, "caution": "Some of these results are doubtful; see the notes after them.", "structure": {"cell": {"a": 7.356, "b": 14.533, "c": 14.449, "beta": 122.25}, "sites": [["Sb", "4e", 0.0659, 0.2302, 0.0903], ["Sb", "4e", 0.3452, 0.2538, 0.4395], ["Sb", "4e", 0.3096, 0.583, 0.0657], ["Sb", "4e", 0.3328, 0.5692, 0.5887], ["Sb", "4e", 0.3499, 0.7335, 0.2577], ["O", "4e", 0.0276, 0.6174, 0.5011], ["O", "4e", 0.0956, 0.6861, 0.04], ["O", "4e", 0.3469, 0.2634, 0.5851], ["O", "4e", 0.4243, 0.6518, 0.5074], ["O", "4e", 0.4369, 0.6517, 0.7178], ["O", "4e", 0.4509, 0.6496, -0.0027], ["O", "4e", 0.4955, 0.1492, 0.2872], ["I", "4e", 0.0621, 0.0149, 0.7113]], "relaxed_in": "BLYP", "starting_structure": "a measured one from the Crystallography Open Database", "before_relaxation": {"space_group": "P2_1/c", "cell": {"a": 6.772, "b": 12.726, "c": 13.392, "beta": 120.1}, "sites": [["Sb", "4e", 0.0404, 0.2379, 0.0939], ["Sb", "4e", 0.3243, 0.2419, 0.4316], ["Sb", "4e", 0.3278, 0.5523, 0.0819], ["Sb", "4e", 0.3326, 0.5504, 0.5758], ["Sb", "4e", 0.3494, 0.7447, 0.2619], ["O", "4e", 0.0258, 0.6164, 0.5074], ["O", "4e", 0.0916, 0.6661, 0.0389], ["O", "4e", 0.3351, 0.2486, 0.5853], ["O", "4e", 0.4076, 0.6659, 0.4989], ["O", "4e", 0.4617, 0.6346, 0.7175], ["O", "4e", 0.4736, 0.62, 0.0048], ["O", "4e", 0.4847, 0.141, 0.2787], ["I", "4e", 0.0305, 0.0048, 0.746]]}}, "values": {"volume_Å3_per_atom": 25.12, "density_g_per_cm3": 4.31, "formation_energy_eV_per_atom": -1.214, "band_gap_eV": 2.46, "least_direct_gap_eV": 2.49, "magnetic_order": "none"}, "measured": ["The calculation began from the structure of COD 2106366 (Krämer, Acta Crystallographica B 31, 234, 1975)."], "notes_on_the_results": {"notes": ["Relaxed Sb₅O₇I: space group P2_1/c, 52 atoms in the primitive cell, 25.12 Å³ per atom, 4.31 g/cm³", "Neighbours: Sb1 has 3 O (1 at 1.98, 1 at 2.01 and 1 at 2.11 Å), 4 Sb at 3.56 to 3.71 Å and 1 I at 4.10 Å [5 more O at 3.14 to 4.15 Å]. Sb2 has 3 O (1 at 1.98, 1 at 1.99 and 1 at 2.10 Å) [SbO₃ trigonal pyramid]. Sb3 has 3 O (1 at 2.02 and 2 at 2.06 Å), 3 Sb (1 at 3.42, 1 at 3.58 and 1 at 3.67 Å) and 2 I at 3.58 and 3.72 Å. Sb4 has 3 O (1 at 2.00, 1 at 2.02 and 1 at 2.03 Å), 3 Sb (1 at 3.56, 1 at 3.66 and 1 at 3.72 Å) and 1 I at 3.88 Å [SbO₃I, all to one side, with angles of 73 to 170°; 2 more O at 3.52 to 3.86 Å]. Sb5 has 4 O (3 at 1.98 to 2.17 and 1 at 2.75 Å), 4 Sb at 3.42 to 3.72 Å and 1 I at 4.06 Å [3 more O at 3.55 to 3.83 Å]. O1, O4, O5, O6 and O7 have 2 Sb at 1.98 to 2.06 Å (115 to 139° apart). O2 has 3 Sb (1 at 2.01, 1 at 2.06 and 1 at 2.75 Å, the nearest two 128° apart). O3 has 3 Sb (1 at 2.10, 1 at 2.11 and 1 at 2.17 Å). I has 5 Sb at 3.58 to 4.10 Å.", "The strongest bonds, judged by their lengths, began as layers and now form a three-dimensional network. A bond that joins them, Sb–I, has shortened from 3.85 to 3.58 Å.", "DFT ends in this structure from a learned potential's guess, which lay near the starting structure.", "Formation energy: −1.214 eV per atom, from rhombohedral Sb (space group R-3m), O₂ molecules and solid I₂ (space group Cmce).", "Magnetism: no moments survive from a start with parallel spins.", "Band gap (BLYP): 2.46 eV, indirect, from the zone-boundary point k = (0.5, 0, −0.5) to the zone-boundary point k = (0.5, 0, −1). At their nearest, the two edges' k-points lie 0.26 Å⁻¹ apart. The least direct gap is 2.49 eV, at a point near k = (0.5, 0.22, −1). Spin–orbit coupling, which is left out, may narrow this gap. In our tests on 207 iodides, pooled over methods from PBE and r²SCAN to hybrids and G₀W₀, it took 0.2 eV off the gap in the median, and up to 0.5. Here k is in the reciprocal axes of the conventional cell."], "on_the_method": {"caveats": ["Its layers, chains or molecules are all but unbound in this functional, so its volume probably depends on where the relaxation stopped."]}}, "run_times": {"this_calculation": ["The learned potential PET-MAD, first guess at the structure, which DFT may not use (52 atoms): 21 s on 4 vCPUs (AMD EPYC).", "BLYP single point (52 atoms, 12 k-points, spin-polarised): 22 s on 16 vCPUs (AMD EPYC).", "BLYP relaxation, 3 runs (52 atoms): from 14 s (12 k-points, 2 steps) to 76 s (12 k-points, 14 steps) on 16 vCPUs (AMD EPYC), summing to 2.0 min.", "BLYP single point with band energies, 3 runs (52 atoms, 12 k-points): from 34 s (bands at 40 k-points) to 67 s (bands at 70 k-points) on 16 vCPUs (AMD EPYC), summing to 2.5 min.", "Together these used 80 vCPU-minutes."]}}